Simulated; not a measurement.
{"formula": "NaPF6·H2O", "space_group": "Pnna", "property": "band gap under pressure", "method": {"name": "r²SCAN, from cells of slightly less and more volume with the shape and atoms relaxed, at 0 K", "program": "dft", "known_error": "In our tests of r²SCAN on nine mostly stiff crystals without moments, the gap's dE/d ln V was on average 1.0 eV from the measured one and its dE/dP 7 meV per GPa, though a soft crystal's error per GPa can be many times that."}, "notes": ["The remaining notes are on the crystal's structure and ground state.", "The gap of a halide in r²SCAN is typically 25 to 35% too narrow, by our tests."], "caution": "Some of these results are doubtful; see the notes after them.", "values": {"gap_slope_with_pressure_meV_per_GPa": 32.2, "gap_slope_with_log_volume_eV": -0.39, "least_direct_gap_slope_with_log_volume_eV": -0.39, "hydrostatic_bulk_modulus_GPa": 12.0}, "structure": {"cell": {"a": 10.398, "b": 7.873, "c": 6.044}, "sites": [["Na", "4d", 0.2289, 0.25, 0.25], ["H", "8e", 0.1764, 0.5105, 0.9276], ["P", "4a", 0, 0, 0], ["O", "4c", 0.25, 0, 0.4757], ["F", "8e", -0.0014, 0.5472, 0.7602], ["F", "8e", 0.0987, 0.6544, 0.4553], ["F", "8e", 0.1204, 0.1267, 0.9588]], "relaxed_in": "r²SCAN", "starting_structure": "a measured one from the Crystallography Open Database"}, "ground_state": {"method": "r²SCAN", "program": "dft", "energy_above_hull_meV_per_atom": 7, "band_gap_eV": 7.37, "magnetic_order": "none"}, "notes_on_the_results": {"notes": ["With 2% less and more volume (steps of 0.02 in ln V), and the shape and atoms relaxed, the pressure changes by +0.29 and −0.19 GPa, which is a bulk modulus of 12.0 GPa. Each 1% of volume changes a by 0.34%, b by 0.41% and c by 0.25%.", "The r²SCAN gap changes by +10 meV when squeezed and by −5 meV when stretched, so dE/d ln V is −0.39 eV and dE/dP is 32.2 meV per GPa. The two sides differ, so that slope is rough.", "The gap stays direct, so the least direct gap has nearly the same slope.", "Its elastic constants didn't settle whether the structure is mechanically stable, and these results are for it with its symmetry kept.", "A slope of under 1 eV in the volume is within the method's error, so even its sign is unsure."]}, "run_times": {"this_property": ["r²SCAN relaxation in a fixed cell, 8 runs (44 atoms, 72 k-points): from 28 s (4 steps) to 35 s (6 steps) on 16 vCPUs (AMD EPYC), summing to 4.2 min.", "r²SCAN single point with band energies, 3 runs (44 atoms, 24 k-points, bands at 52 k-points): 14 to 19 s each on 16 vCPUs (AMD EPYC), summing to 51 s.", "Together these used 80 vCPU-minutes."]}}